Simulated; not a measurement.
{"formula": "Cs2AmBr5", "space_group": "Pnma", "property": "relaxed structure and formation energy", "method": {"name": "r²SCAN+rVV10", "program": "dft", "known_error": "On compounds of Pa to Cm in our tests, with or without rVV10, it missed over 50 measured formation enthalpies by 0.07 to 0.08 eV per atom and 147 volumes by 2.2% on average."}, "notes": ["DFT took every step of the relaxation. No distortion of lower symmetry was looked for, except any that an order of spins or orbitals brings, so the crystal may be unstable against one.", "The values with spin–orbit coupling rest on a further run, with no atom moved and the spins started along c. All the others leave it out. With Pa to Cm we haven't tested the coupling's effect on the formation energy against measurement, and it can differ much between functionals and between programs.", "The hull is built from a list of measured and predicted phases of these elements, in the same method. Most of those were relaxed by a learned potential and then loosely by DFT, which in a few left the potential's cell as it was.", "In our tests the cohesive energies of Th to Cm missed by up to 1 eV per atom.", "The density takes Am's mass number as 243.", "A label such as Cs1 counts that element's sites, in the structure's order.", "Nearly all the compounds of Am from which the hull is built are copies of like elements' compounds, so a missing competing phase is likelier than usual.", "A partly filled 5f shell has several states in r²SCAN, and a calculation can end in one that is up to 0.1 eV per atom above the lowest, with another gap and another ranking of the magnetic orders. In our tests against measurement, r²SCAN bound trivalent americium too weakly, by about 0.8 eV for each Am atom, and tetravalent by 0.4. So it can make americium divalent where it really isn't.", "The moments on americium are the spins alone, without the orbital moment. In trivalent americium, the usual kind, the orbital moment cancels the spin, so americium may really have no moment.", "Americium has no stable isotope, so this crystal is radioactive.", "r²SCAN+rVV10 can choose the wrong magnetic order, or give one to a crystal that really has none."], "caution": "Some of these results are doubtful; see the notes after them.", "values": {"formation_energy_eV_per_atom": -1.985, "energy_above_hull_meV_per_atom": 21, "cohesive_energy_eV_per_atom": 3.43, "band_gap_eV": 0.35, "gap_is_direct": true, "least_direct_gap_eV": 0.35, "density_g_per_cm3": 4.83, "volume_Å3_per_atom": 39.08, "magnetic_order": "ferromagnetic", "kind_of_order_is_decided_in_this_method": false, "net_moment_μB_per_formula_unit": 6.0, "formation_energy_with_spin_orbit_eV_per_atom": -1.994, "band_gap_with_spin_orbit_eV": 0.25, "dimensions_of_bonding": 3, "is_polar": false, "nearest_neighbours_Å": {"Am–Br": 2.79, "Cs–Br": 3.56}, "neighbours": {"Cs1": "10 Br at 3.56 to 3.97 Å", "Cs2": "10 Br at 3.63 to 4.04 Å [1 more Br at 4.81 Å]", "Am": "6 Br at 2.79 to 2.94 Å [AmBr₆ octahedron, angles 83 to 98°]", "Br1": "2 Am at 2.94 Å (180° apart) and 4 Cs (2 at 3.83 and 2 at 3.95 Å)", "Br2, Br3 and Br4": "1 Am at 2.79 to 2.84 Å and 4 Cs at 3.56 to 4.04 Å"}, "lowest_mixture_of_other_formulas": [{"formula": "Cs3AmBr6", "space_group": "C2/c", "share_of_atoms": 0.75, "formation_energy_eV_per_atom": -2.019, "structure_is_by_analogy": true}, {"formula": "CsAm2Br7", "space_group": "Pnma", "share_of_atoms": 0.25, "formation_energy_eV_per_atom": -1.93, "structure_is_by_analogy": true}], "energy_above_that_mixture_meV_per_atom": 11}, "structure": {"cell": {"a": 9.844, "b": 7.936, "c": 16.008}, "sites": [["Cs", "4c", 0.0394, 0.25, 0.203], ["Cs", "4c", 0.3201, 0.25, 0.9184], ["Am", "4c", 0.3075, 0.25, 0.5663], ["Br", "4a", 0, 0, 0], ["Br", "4c", 0.2084, 0.25, 0.3995], ["Br", "4c", 0.4676, 0.25, 0.7105], ["Br", "8d", 0.1441, 0.5163, 0.6202]], "relaxed_in": "r²SCAN+rVV10", "before_relaxation": {"source": "a guess, made by putting other elements into another crystal's structure, with its cell estimated from like compounds, by learned potentials and a fit to DFT's volumes", "space_group": "Pnma", "cell": {"a": 10.244, "b": 7.959, "c": 16.234}, "sites": [["Cs", "4c", 0.0283, 0.25, 0.2081], ["Cs", "4c", 0.3296, 0.25, 0.9169], ["Am", "4c", 0.3125, 0.25, 0.5636], ["Br", "4a", 0, 0, 0], ["Br", "4c", 0.2059, 0.25, 0.4002], ["Br", "4c", 0.4661, 0.25, 0.7078], ["Br", "8d", 0.1488, 0.507, 0.6174]]}}, "notes_on_the_results": {"notes": ["Through its 6 Br, Am shares corners with 2 Am (Am–Br–Am 180°). That count leaves out Cs.", "The formation energy is relative to bcc Cs, double hcp Am (antiferromagnetic in r²SCAN+rVV10, unlike the real metal) and solid Br₂.", "The crystal lies 21 meV per atom above another structure of this formula, one built by analogy with a form of Cs₂LaBr₅, in space group Pnma too but with its atoms arranged differently. That structure has a formation energy of −2.006 eV per atom and 36.6 Å³ per atom, and is listed with 32 atoms in its primitive cell. On its own mesh of k-points, that structure's gap is 0.6 eV in r²SCAN+rVV10 (a full calculation may find another magnetic order, and a gap that differs by about 1 eV).", "The relaxed crystal is itself among the listed phases, one built by analogy with a form of Cs₂PuBr₅.", "The magnetic order is undecided, since the lowest states are too close to rank with confidence.", "The band gap is direct, at Γ. Both edges of the gap belong to the majority spin. r²SCAN puts the filled 5f levels of americium too high and the empty ones too low, so the real gap may be much wider than r²SCAN's, as it was by 1.5 to 2 eV in our tests of three dioxides.", "Spin–orbit coupling changes the gap by at most a third, and on average narrows the direct gaps by under a third of the least one, so the bands are taken not to be inverted by it. Its band edges weren't searched for again with spin–orbit coupling, so its gap with that may be too wide."]}, "run_times": {"relaxation_and_ground_state": ["r²SCAN+rVV10 single point, 13 runs (spin-polarised): from 2.2 min (32 atoms, 16 k-points, light settings) to 9.6 min (32 atoms, 8 k-points) on 16 vCPUs (Intel Xeon), summing to 60 min.", "r²SCAN+rVV10 relaxation, 4 runs (32 atoms, spin-polarised): from 6.7 min (36 k-points, 2 steps) to 18 min (18 k-points, 10 steps) on 16 vCPUs (Intel Xeon), summing to 41 min.", "r²SCAN+rVV10 single point with band energies, 3 runs (32 atoms, spin-polarised): from 3.3 min (12 k-points, bands at 13 k-points) to 10 min (36 k-points, bands at 59 k-points) on 16 vCPUs (Intel Xeon), summing to 20 min.", "r²SCAN+rVV10+SOC single point with band energies (32 atoms, 12 k-points, bands at 13 k-points): 52 min on 16 vCPUs (Intel Xeon).", "Together these used 46 vCPU-hours."]}}